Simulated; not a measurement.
{"formula": "In2TeSe2", "space_group": "I4_1md", "property": "point defect", "of": {"defect": "Se vacancy"}, "method": {"name": "r²SCAN+rVV10 supercell at one k-point, searched from several starting structures in PBEsol, corrected for its size, and set against HSE06's band edges", "program": "VASP 6.6.1, with our DFT code for the band edges and the permittivity, and pydefect 0.10.1 for the correction", "known_error": "Seven anion vacancies' levels were 0.6 eV from measured ones on average; formation energies were 0.5 eV off for Schottky and Frenkel pairs, nearly all in halides, and a like calculation of neutral oxygen vacancies was 0.8 eV off."}, "notes": ["Charges from +2 to −4 were calculated, in a supercell of 50 atoms whose images lie 11.4 Å apart. There, at one mean-value k-point, away from Γ, VASP relaxed 21 defect structures with PBEsol, and then, with r²SCAN+rVV10, the best at each charge that the defect held. A relaxation stops, often at its first step in the second functional, once it is predicted to gain under 4 meV more in the first or 8 meV in the second, and that gain is counted. One that runs out of steps may have up to 50 meV left. The size correction (after Kumagai and Oba) uses a static permittivity of 7.5 to 9.4 by axis.", "The remaining notes are on the crystal's structure and ground state.", "The gap in r²SCAN+rVV10 is typically 20 to 30% too narrow, by our tests.", "With spin–orbit coupling a gap in r²SCAN+rVV10 is usually too narrow, so it needn't be nearer the real one than the gap without."], "caution": "Some of these results are doubtful; see the notes after them.", "values": {"host_band_gap_eV": 2.2, "stable_charges": [2, 0, -1, -2], "transition_levels": [{"charges": "+2/0", "above_valence_band_eV": 0.37, "below_conduction_band_eV": 1.83}, {"charges": "0/-1", "above_valence_band_eV": 1.84, "below_conduction_band_eV": 0.36}, {"charges": "-1/-2", "above_valence_band_eV": 1.95, "below_conduction_band_eV": 0.25}], "formation_energy_with_fermi_level_at_valence_band_top_eV": {"+2": 0.59, "+1": 1.89, "0": 1.32, "-1": 3.16, "-2": 5.12, "-3": 8.07, "-4": 10.46}, "formation_energy_with_fermi_level_in_mid_gap_eV": 1.32, "growth_for_these_energies": {"favours_the_defect": "most", "chemical_potentials_from_elements_at_0_K_eV": {"Se": -0.7}, "in_equilibrium_with": ["the phases into which the crystal would decompose, in its place", "solid In₂Te₃ from our own calculations", "solid In₂Se₃ (structure by analogy)", "solid In₇Te₁₀ from the Materials Project"]}, "opposite_growth": {"chemical_potentials_from_elements_at_0_K_eV": {"Se": -0.44}, "in_equilibrium_with": ["the phases into which the crystal would decompose, in its place", "solid In₂Te₃ from our own calculations", "solid In₂Se₃ (structure by analogy)", "solid In₂Te₅ from the Materials Project"], "adds_to_formation_energy_eV": 0.26}, "unpaired_electrons": {"+2": 0, "0": 0, "-1": 1, "-2": 0}, "capture_of_a_carrier": {"charge_before": -1, "captures": "hole", "zero_phonon_line_eV": 1.84, "relaxation_energy_eV": 0.53, "mean_phonon_energy_meV": 13, "huang_rhys_factor": 40.1, "classical_barrier_to_nonradiative_capture_eV": 0.83, "emission_peak_if_radiative_eV": 1.32, "emission_width_at_300_K_eV": 0.39}}, "structure": {"cell": {"a": 7.698, "c": 11.441}, "sites": [["In", "8b", 0, 0.2301, 0], ["Te", "4a", 0, 0, 0.5944], ["Se", "8b", 0, 0.2458, 0.2265]], "relaxed_in": "r²SCAN+rVV10", "starting_structure": "a calculated one, made by putting other elements into a structure from the Materials Project or the Crystallography Open Database and relaxing it with the learned potential PET-OMat"}, "ground_state": {"method": "r²SCAN+rVV10", "program": "our DFT code", "energy_above_hull_meV_per_atom": 9, "magnetic_order": "none"}, "notes_on_the_results": {"notes": ["Aligned by the mean electrostatic potential, HSE06's valence-band top lies 0.25 eV below r²SCAN+rVV10's, and its conduction-band bottom 0.20 eV above r²SCAN+rVV10's, whose gap is 1.76 eV with the supercell's settings. These values leave out spin–orbit coupling, which narrows the ground state's gap by 0.16 eV. Unless it is said below, a deep level stays put while those edges move, so its depth changes by that edge's shift.", "The level (+2/0) takes more than one electron at once (negative U), and there the charge +1 lies 0.94 eV higher.", "At a charge of +2, one In atom nearby moves 1.3 Å away from the site, and then has 2 Se at 2.60 Å and 2 Te at 2.72 to 3.09 Å, while one other In atom moves 1.2 Å away from the site. At a charge of 0, one In atom nearby moves 1.4 Å away from the site, and then has 2 Se at 2.58 to 2.62 Å and 2 Te at 2.74 to 3.15 Å. At a charge of −1, with one unpaired electron and 61% of the atoms' spin on two In and one Te, one In atom nearby moves 1.4 Å away from the site, and then has 2 Se at 2.64 to 2.72 Å and 2 Te at 2.80 to 3.01 Å. At a charge of −2, one In atom nearby moves 1.4 Å away from the site, and then has 2 Se at 2.65 to 2.78 Å and 2 Te at 2.81 Å, while one other In atom moves 0.7 Å towards the site.", "These energies put the crystal 9 meV per atom above its competing phases of other formulas, which is within the functional's error, so it is taken as level with them, which narrows the chemical potentials' range or fixes them.", "At a charge of −1 the defect can capture a hole from the valence-band top, which frees 1.84 eV. The atoms then move, by 10.8 amu^½ Å in mass-weighted distance, and give 0.53 eV to phonons, so the emission peaks at 1.32 eV. Of that relaxation, 0.07 eV is the correction for the cell's size, mostly for the ions' polarisation beyond it. The motion and its forces are only those within the cell. By the forces that set off that motion, the phonons' mean energy is 13 meV, and so the Huang–Rhys factor is 40. That makes the band 0.20 eV wide at half its height in the cold, and 0.39 eV at 300 K. The two states' parabolas cross 0.83 eV up, which is the classical barrier to capture without light. Any error in HSE06's gap passes into these energies. Stiff modes rule the phonons' mean energy, so the Huang–Rhys factor is a lower bound. In our tests in GaN, this method's emission peaks were 0.15 to 0.9 eV too low.", "That near the conduction-band bottom, and at so high a charge, (−1/−2) may not lie in the gap at all, given the error of the correction for the cell's size.", "The size correction reaches 2.7 eV, so the energy at a charge of −3 and −4 is less sure. The charge −1 is stable by only 0.06 eV, which is within this method's error, so it may not be stable at all. Only the nearest neighbours are listed, so longer bonds may be left out."]}, "run_times": {"this_property": ["Our DFT code, r²SCAN single point, 2 runs (10 atoms): 5 s (3×3×3 k-mesh) and 22 s (5×5×5 k-mesh) on 4 vCPUs.", "Our DFT code, r²SCAN single point with band energies (10 atoms, 3×3×3 k-mesh, bands at 42 k-points): 10 s on 16 vCPUs (Intel Xeon).", "Our DFT code, r²SCAN single point with band energies, 2 runs (10 atoms): 6 s (3×3×3 k-mesh, bands at 3 k-points) and 13 s (75 k-points, bands at 4 k-points) on 4 vCPUs.", "Our DFT code, HSE06 single point with band energies (10 atoms, 3×3×3 k-mesh, bands at 1 k-point): 40 s on 16 vCPUs (Intel Xeon).", "Our DFT code, r²SCAN DFPT Γ-point phonons, permittivity and Born charges with their ground state (10 atoms, 75 k-points, further k-points of its own for the field's response): 46 s on 16 vCPUs (AMD EPYC).", "pydefect, finite-size charge corrections, 25 runs: 2 to 4 s each on 4 vCPUs, summing to 58 s.", "Its runs, timed or not, include those on the perfect crystal, and any on an element, but not those behind its hull of competing phases."]}}